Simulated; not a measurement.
{"formula": "ScFePH", "space_group": "P4/nmm", "property": "Mössbauer parameters", "of": {"nucleus": "57Fe"}, "method": {"name": "r²SCAN", "program": "dft", "known_error": ""}, "notes": ["The parameters are for atoms at rest. Velocities are for the γ ray of 14.41 keV. The splitting has the sign of eQVzz, for the excited level's tabulated quadrupole moment Q of +160 mb (Stone, IAEA, INDC(NDS)-0833, 2021).", "The isomer shift is against α-iron, at room temperature, from the density at the nucleus by a straight line that is fitted to the measured shifts of 37 sites. A negative field opposes the moment. The field's orbital and dipolar parts are left out. It isn't given as a value for a metal that is under two thirds Fe or has a platinum metal, since in our tests it was 8 to 20 T too small in FeNi, FePt and FeRh, so a small one can even have the wrong sign.", "The gradients are those of the magnetic state, whose order, uneven filling of the orbitals or slight distortion can give a site a gradient or an asymmetry that the structure's symmetry forbids.", "The remaining notes are on the crystal's structure and ground state.", "In square sheets of Fe in tetrahedra, r²SCAN gives moments that are too large, and often a gap. Real crystals with such sheets are mostly metals, with smaller moments or, as in FeSe and LiFeAs, no magnetic order.", "r²SCAN can give a metal moments that are too large, or that the real one lacks, and can choose the wrong order."], "caution": "The crystal's structure or ground state is in some doubt; see the notes after the results.", "structure": {"origin_choice": 2, "cell": {"a": 3.541, "c": 7.696}, "sites": [["Sc", "2c", 0.25, 0.25, 0.3407], ["Fe", "2a", 0.75, 0.25, 0], ["P", "2c", 0.25, 0.25, 0.7944], ["H", "2b", 0.75, 0.25, 0.5]], "relaxed_in": "r²SCAN", "starting_structure": "a calculated one from the Alexandria database"}, "values": {"sites": {"Fe": {"isomer_shift_mm_per_s": 0.33, "quadrupole_splitting_mm_per_s": 0.44, "Vzz_1e21_V_per_m2": 2.67, "asymmetry": 0, "Vzz_axis": "along c", "contact_hyperfine_field_T": null, "spin_moment_in_atomic_sphere_μB": 2.71}}}, "ground_state": {"method": "r²SCAN", "program": "dft", "energy_above_hull_meV_per_atom": 0, "magnetic_order": "antiferromagnetic", "kind_of_order_is_decided_in_this_method": false}, "notes_on_the_results": {"notes": ["At Fe the calculation gives a contact hyperfine field of −15.5 T.", "By Löwdin's projections, Fe's d orbitals hold 6.79 electrons, and dxy + dx²−y² − (dxz + dyz)/2 − dz² is +0.04, with z along the axis of Vzz. These counts move charge from anions to cations, so they compare only between sites with like neighbours, and to about 0.03 electron. A positive imbalance makes Vzz more positive, but uneven p orbitals, which aren't counted, often outweigh it.", "The remaining notes are on the crystal's structure and ground state.", "The magnetic order is undecided, since the lowest states are too close to rank with confidence."]}, "run_times": {"this_property": ["r²SCAN single point with electric field gradients, 2 runs (16 atoms, spin-polarised): 20 s (972 k-points) and 41 s (484 k-points) on 16 vCPUs (Intel Xeon).", "r²SCAN single point (16 atoms, 484 k-points, spin-polarised): 16 s on 16 vCPUs (Intel Xeon).", "Together these used 21 vCPU-minutes."]}}